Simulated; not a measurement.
{"formula": "C16H12N8Zn", "space_group": "C2/c", "property": "band gap", "method": {"name": "HSE06, without phonons or spin–orbit coupling, but for the values that name the coupling", "program": "dft", "known_error": "In our tests on crystals other than halides to which it gave 4 to 6 eV, HSE06 missed 14 measured band gaps by 0.4 eV on average, nearly always too narrow, and 28 edges of absorption by as much, either way."}, "notes": ["HSE06's band edges were sought on its k-mesh, at points where the ground state's bands lie at or near their edges, and where its own levels pointed to a narrower gap. So a place that symmetry doesn't fix is usually taken from those bands, and is only rough.", "Coordinates of k are in the reciprocal axes of the conventional cell."], "caution": "The crystal's structure or ground state is in some doubt; see the notes after the results.", "values": {"band_gap_eV": 4.85, "gap_type": "direct", "valence_top_at": "near k = (0, 0.39, 0)", "conduction_bottom_at": "near k = (0, 0.39, 0)", "least_direct_gap_eV": 4.85, "band_gap_with_spin_orbit_eV": 4.85}, "structure": {"cell": {"a": 15.065, "b": 9.754, "c": 12.671, "beta": 118.46}, "sites": [["Zn", "4c", 0.25, 0.25, 0], ["C", "8f", 0.0392, 0.1646, 0.9513], ["C", "8f", 0.0575, 0.1693, 0.2725], ["C", "8f", 0.109, 0.2996, 0.334], ["C", "8f", 0.1013, 0.3533, 0.4314], ["C", "8f", 0.1095, 0.1479, 0.721], ["C", "8f", 0.1463, 0.4778, 0.4798], ["C", "8f", 0.1649, 0.3742, 0.2925], ["C", "8f", 0.2076, 0.4982, 0.3457], ["N", "8f", 0.0459, 0.1054, 0.6148], ["N", "8f", 0.1173, 0.2124, 1.0188], ["N", "8f", 0.1726, 0.1749, 0.8176], ["N", "8f", 0.1975, 0.4494, 0.937], ["H", "8f", 0.0727, 0.151, 0.1977], ["H", "8f", 0.0593, 0.3, 0.4684], ["H", "8f", 0.09, 0.0829, 0.3345], ["H", "8f", 0.1403, 0.4764, 0.0541], ["H", "8f", 0.1744, 0.336, 0.2182], ["H", "8f", 0.2506, 0.4405, 0.8147]], "relaxed_in": "r²SCAN+rVV10", "starting_structure": "a measured one from the Crystallography Open Database"}, "ground_state": {"method": "r²SCAN+rVV10", "program": "dft", "energy_above_hull_meV_per_atom": 239, "band_gap_eV": 3.86, "magnetic_order": "none"}, "notes_on_the_results": {"notes": ["The valence bands are as high at the zone-boundary point k = (0.5, 0.5, −0.5), to within 0.01 eV.", "Spin–orbit coupling doesn't change the gap in r²SCAN on this structure, and so is taken not to change HSE06's.", "The remaining notes are on the crystal's structure and ground state.", "Its volume ends 5% smaller and its cell's a ends 9% shorter than in the measured structure from which it began. The calculation leaves out thermal and zero-point expansion."]}, "run_times": {"this_property": ["HSE06 single point with band energies (74 atoms, 9 k-points, bands at 7 k-points): 35 s on 32 vCPUs (AMD EPYC).", "r²SCAN single point, 2 runs (74 atoms): 10 s (15 k-points) and 14 s (60 k-points) on 16 vCPUs (AMD EPYC).", "r²SCAN single point with band energies, 2 runs (74 atoms, 15 k-points): 27 s (bands at 50 k-points) and 34 s (bands at 60 k-points) on 16 vCPUs.", "r²SCAN+SOC single point with band energies (74 atoms, 15 k-points, with a search for the band edges over many further k-points): 37 s on 16 vCPUs (AMD EPYC).", "Together these used 51 vCPU-minutes.", "Of these, the runs added for a study of the band edges with spin–orbit coupling (methods run: r²SCAN, r²SCAN+SOC) used 33 vCPU-minutes.", "A calculation may also rest on runs that weren't added for it."]}}